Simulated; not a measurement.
{"formula": "BaMg2As2", "space_group": "P-3m1", "property": "point defect", "of": {"defect": "Cr on Mg's site"}, "method": {"name": "r²SCAN+rVV10 supercell at one k-point, searched from several starting structures in PBEsol, corrected for its size, and set against HSE06's band edges", "program": "VASP 6.6.1, with our DFT code for the band edges and the permittivity, and pydefect 0.10.1 for the correction", "known_error": "Twenty-nine levels of Ti to Cu, nearly all in tetrahedral semiconductors, were 0.2 eV from measured ones on average, but both in gaps of over 3.5 eV were 0.8 too high; formation energies were 0.5 eV off for Schottky and Frenkel pairs, nearly all in halides, and a like calculation of neutral oxygen vacancies was 0.8 eV off."}, "notes": ["Charges from +4 to −2 were calculated, in a supercell of 50 atoms whose images lie 10.9 Å apart. There, at one mean-value k-point, away from Γ, VASP relaxed 39 defect structures with PBEsol, and then, with r²SCAN+rVV10, the best at each charge that the defect held. A relaxation stops, often at its first step in the second functional, once it is predicted to gain under 4 meV more in the first or 8 meV in the second, and that gain is counted. One that runs out of steps may have up to 50 meV left. The size correction (after Kumagai and Oba) uses a static permittivity of 13.5 to 15.6 by axis.", "The remaining notes are on the crystal's structure and ground state.", "The gap in r²SCAN+rVV10 is typically 20 to 30% too narrow, by our tests."], "caution": "Some of these results are doubtful; see the notes after them.", "structure": {"cell": {"a": 4.47, "c": 7.724}, "sites": [["Ba", "1a", 0, 0, 0], ["Mg", "2d", "1/3", "2/3", 0.3772], ["As", "2d", "1/3", "2/3", 0.7265]], "relaxed_in": "r²SCAN+rVV10", "starting_structure": "a calculated one from the Materials Project"}, "values": {"host_band_gap_eV": 1.67, "stable_charges": [2, 1, 0, -1], "transition_levels": [{"charges": "+2/+1", "above_valence_band_eV": 0.19, "below_conduction_band_eV": 1.48}, {"charges": "+1/0", "above_valence_band_eV": 0.56, "below_conduction_band_eV": 1.11}, {"charges": "0/-1", "above_valence_band_eV": 1.04, "below_conduction_band_eV": 0.63}], "formation_energy_with_fermi_level_at_valence_band_top_eV": {"+3": 0.84, "+2": 0.07, "+1": 0.26, "0": 0.81, "-1": 1.86}, "formation_energy_with_fermi_level_in_mid_gap_eV": 0.81, "growth_for_these_energies": {"favours_the_defect": "most", "chemical_potentials_from_elements_at_0_K_eV": {"Cr": 0.0, "Mg": -1.02}, "in_equilibrium_with": ["solid BaCr₂As₂ from the Materials Project"]}, "unpaired_electrons": {"+2": 2, "+1": 3, "0": 4, "-1": 5}, "capture_of_a_carrier": {"charge_before": -1, "captures": "hole", "zero_phonon_line_eV": 1.04, "relaxation_energy_eV": 0.27, "mean_phonon_energy_meV": 22, "huang_rhys_factor": 12.2, "classical_barrier_to_nonradiative_capture_eV": 0.57, "emission_peak_if_radiative_eV": 0.78, "emission_width_at_300_K_eV": 0.28}}, "ground_state": {"method": "r²SCAN+rVV10", "program": "our DFT code", "energy_above_hull_meV_per_atom": 0, "magnetic_order": "none"}, "notes_on_the_results": {"notes": ["Aligned by the mean electrostatic potential, HSE06's valence-band top lies 0.21 eV below r²SCAN+rVV10's, and its conduction-band bottom 0.11 eV above r²SCAN+rVV10's, whose gap is 1.35 eV with the supercell's settings. Unless it is said below, a deep level stays put while those edges move, so its depth changes by that edge's shift.", "At a charge of +2, with two unpaired electrons and 83% of the atoms' spin on one Cr, it has 4 As at 2.43 to 2.50 Å and 3 Mg at 3.24 Å, where Mg had 4 As at 2.70 Å and 3 Mg at 3.20 Å. At a charge of +1, with three unpaired electrons and 89% of the atoms' spin on one Cr, it has 4 As at 2.53 to 2.59 Å and 3 Mg at 3.18 Å, where Mg had 4 As at 2.70 Å and 3 Mg at 3.20 Å. At a charge of 0, with four unpaired electrons and 93% of the atoms' spin on one Cr, it has 4 As at 2.64 to 2.67 Å and 3 Mg at 3.16 to 3.20 Å, where Mg had 4 As at 2.70 Å and 3 Mg at 3.20 Å. At a charge of −1, with five unpaired electrons and 94% of the atoms' spin on one Cr, it has 4 As at 2.72 to 2.75 Å and 3 Mg at 3.14 to 3.17 Å, where Mg had 4 As at 2.70 Å and 3 Mg at 3.20 Å.", "At a charge of −1 the defect can capture a hole from the valence-band top, which frees 1.04 eV. The atoms then move, by 2.1 amu^½ Å in mass-weighted distance, and give 0.27 eV to phonons, so the emission peaks at 0.78 eV. Of that relaxation, 0.10 eV is the correction for the cell's size, mostly for the ions' polarisation beyond it. The motion and its forces are only those within the cell. By the forces that set off that motion, the phonons' mean energy is 22 meV, and so the Huang–Rhys factor is 12. That makes the band 0.18 eV wide at half its height in the cold, and 0.28 eV at 300 K. The two states' parabolas cross 0.57 eV up, which is the classical barrier to capture without light. Any error in HSE06's gap passes into these energies. Stiff modes rule the phonons' mean energy, so the Huang–Rhys factor is a lower bound. This isn't the light of a transition within Cr's own d or f shells, which wasn't calculated. In our tests in GaN, this method's emission peaks were 0.15 to 0.9 eV too low.", "Where Cr has a partly filled d or f shell, its levels are less sure, since r²SCAN misplaces such a shell. That near the valence-band top, and at so high a charge, (+2/+1) may not lie in the gap at all, given the error of the correction for the cell's size.", "With the Fermi level at the valence-band top, the formation energy is 1.66 eV at a charge of +4 and 6.67 eV at −2. By these runs those charges are never stable, and in a larger cell the defect may not keep them.", "At a charge of +3, where it isn't stable, the last carriers may be the band's own, which only so small a cell holds near the defect. The level (+2/+1) lies inside r²SCAN's own valence band, and would leave the gap if it moved with that edge to HSE06's. Only the nearest neighbours are listed, so longer bonds may be left out."]}, "run_times": {"this_property": ["Our DFT code, r²SCAN single point, 2 runs (5 atoms): 5 s (75 k-points) and 10 s (375 k-points) on 4 vCPUs (AMD EPYC).", "Our DFT code, r²SCAN single point with band energies, 4 runs (5 atoms): from 6 s (75 k-points, bands at 12 k-points) to 11 s (75 k-points, bands at 68 k-points) on 4 vCPUs (AMD EPYC), summing to 33 s.", "Our DFT code, HSE06 single point with band energies (5 atoms, 144 k-points, bands at 1 k-point): 24 s on 16 vCPUs (AMD EPYC).", "Our DFT code, r²SCAN DFPT Γ-point phonons, permittivity and Born charges with their ground state (5 atoms, 144 k-points, 320-point k-mesh for the density and further k-points of its own for the field's response): 25 s on 16 vCPUs (AMD EPYC).", "pydefect, finite-size charge corrections, 40 runs: 2 to 3 s each on 4 vCPUs, summing to 84 s.", "Its runs, timed or not, include those on the perfect crystal, and any on an element, but not those behind its hull of competing phases."]}}